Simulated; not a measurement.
{"formula": "Rb2WS4", "space_group": "Pnma", "property": "lattice thermal conductivity", "of": {"temperature_K": 300}, "method": {"name": "the phonons' Boltzmann equation with three-phonon, four-phonon and isotope scattering, and wave-like tunnelling between branches, on forces from r²SCAN+rVV10", "program": "The DFT code, phono3py 4.13 and FourPhonon 1.3, with our own scripts for the force constants", "known_error": "In our test of r²SCAN near 300 K on 7 crystals with such strongly damped phonons, it was typically a factor of 1.4 from the measured value, and mostly too low."}, "notes": ["The conductivity is a mean over directions, for the perfect lattice as it is at 0 K, whether or not that survives to this temperature.", "The force constants were fitted to the forces in 50 randomly displaced supercells, with Born charges found by perturbation theory with r²SCAN.", "The strongest bonds set the cubic forces' share, which says little of a loosely held atom.", "The carriers' medians are weighted by the heat that each mode carries, and that of the free path needn't be the product of the other two. These medians follow whichever modes still carry the heat, so more scattering can raise them.", "Branches are counted from the lowest at each wavevector.", "The phonons' mesh has 225 wavevectors, and a listed mode's share of the heat is that of all its equivalent wavevectors together. The modes nearest Γ also stand for the longer waves that the mesh misses, so their shares, and those of the lowest frequencies, depend on the mesh. The four-phonon rates are sampled at random, so the lifetime and share of a mode that is scattered mostly that way can be far off.", "Tunnelling between branches is in the conductivity, and is left out of the shares of the heat and of the medians.", "An element's sites are numbered in the order in which the structure lists them.", "Wavevectors q are in the reciprocal axes of the conventional cell.", "The values leave out spin–orbit coupling.", "The remaining notes are on the crystal's structure and ground state.", "The gap in r²SCAN+rVV10 is typically 20 to 30% too narrow, by our tests."], "caution": "Some of these results are doubtful; see the notes after them.", "structure": {"cell": {"a": 9.624, "b": 6.993, "c": 12.384}, "sites": [["Rb", "4c", 0.0412, 0.25, 0.1664], ["Rb", "4c", 0.3404, 0.25, 0.8908], ["W", "4c", 0.2517, 0.25, 0.5727], ["S", "4c", 0.213, 0.25, 0.3984], ["S", "4c", 0.4764, 0.25, 0.6075], ["S", "8d", 0.1549, 0.503, 0.6438]], "relaxed_in": "r²SCAN+rVV10", "starting_structure": "a measured one from the Crystallography Open Database"}, "values": {"conductivity_W_per_m_K": 0.42, "conductivity_by_axis_W_per_m_K": {"a": 0.4, "b": 0.52, "c": 0.34}, "isotopically_pure_conductivity_W_per_m_K": 0.42, "conductivity_in_100_nm_grains_W_per_m_K": 0.38, "conductivity_by_axis_within_one_100_nm_grain_W_per_m_K": {"a": 0.36, "b": 0.48, "c": 0.31}, "frequency_below_which_heat_is_carried_in_100_nm_grains_cm-1": {"50%": 28, "90%": 57}, "percent_of_heat_by_the_lowest_three_branches_in_100_nm_grains": 61, "lattice_thermal_diffusivity_mm2_per_s": 0.33, "isochoric_heat_capacity_MJ_per_m3_K": 1.27, "heat_carriers": {"median_free_path_nm": 7.4, "median_speed_km_per_s": 1.5, "median_lifetime_ps": 4.4, "percent_of_heat_capacity_that_carries_half_the_heat": 0.91}, "frequency_below_which_heat_is_carried_cm-1": {"50%": 25, "90%": 53}, "percent_of_heat_by_frequency_cm-1": {"0 to 10": 6, "10 to 20": 24, "20 to 30": 30, "30 to 40": 19, "40 to 50": 10, "50 to 60": 3, "60 to 70": 2, "70 to 80": 1, "80 to 90": 1, "over 90": 5}, "percent_of_heat_by_branch": {"1": 22, "2": 22, "3": 21, "4": 3, "5": 4, "6": 5, "7 to 84": 23}, "modes_that_carry_the_most_heat": [{"branch": 3, "at": "q = (1/5, 1/9, 1/5)", "equivalent_wavevectors": 8, "frequency_cm-1": 28, "speed_km_per_s": 2.4, "lifetime_ps": 6.4, "percent_of_heat": 3.4}, {"branch": 3, "at": "q = (1/5, 1/9, 0)", "equivalent_wavevectors": 4, "frequency_cm-1": 25, "speed_km_per_s": 2.7, "lifetime_ps": 8.1, "percent_of_heat": 3.0}, {"branch": 3, "at": "q = (1/5, 0, 1/5)", "equivalent_wavevectors": 4, "frequency_cm-1": 25, "speed_km_per_s": 2.7, "lifetime_ps": 7.4, "percent_of_heat": 2.7}, {"branch": 3, "at": "q = (0, 0, 1/5)", "equivalent_wavevectors": 2, "frequency_cm-1": 16, "speed_km_per_s": 2.9, "lifetime_ps": 12, "percent_of_heat": 2.4}, {"branch": 2, "at": "q = (1/5, 1/9, 1/5)", "equivalent_wavevectors": 8, "frequency_cm-1": 18, "speed_km_per_s": 1.8, "lifetime_ps": 7.4, "percent_of_heat": 2.1}, {"branch": 2, "at": "q = (0, 1/9, 0)", "equivalent_wavevectors": 2, "frequency_cm-1": 8, "speed_km_per_s": 1.5, "lifetime_ps": 37, "percent_of_heat": 2.1}, {"branch": 3, "at": "q = (0, 1/9, 0)", "equivalent_wavevectors": 2, "frequency_cm-1": 17, "speed_km_per_s": 3.0, "lifetime_ps": 9.6, "percent_of_heat": 2.0}, {"branch": 3, "at": "q = (0, 1/9, 1/5)", "equivalent_wavevectors": 4, "frequency_cm-1": 21, "speed_km_per_s": 2.5, "lifetime_ps": 6.8, "percent_of_heat": 1.9}], "heat_capacity_weighted_anharmonic_linewidth_percent_of_frequency": 6.5, "that_linewidth_without_four_phonon_scattering_percent": 2.9, "cubic_forces_at_classical_thermal_displacements_percent_of_harmonic": 18, "four_phonon_percent_of_heat_carrying_phonons_scattering": 23, "tunnelling_percent_of_conductivity": 31}, "ground_state": {"method": "r²SCAN+rVV10", "program": "dft", "energy_above_hull_meV_per_atom": 0, "magnetic_order": "none"}, "notes_on_the_results": {"notes": ["The conductivity would be 32% higher without four-phonon scattering, and unchanged in the relaxation-time approximation.", "Our own correction for the longest sound waves, which phono3py's mesh samples poorly, gives 10% of the conductivity.", "The grains' walls are taken to scatter every phonon. The conductivity in grains includes 0.13 W/(m K) of tunnelling, which was calculated again with the walls' scattering added to the modes' widths. The values by axis within one grain include tunnelling.", "Tunnelling isn't calculated again for the mean values without four-phonon scattering and with one isotope of each element, but is held at 0.13 W/(m K).", "By the fitted force constants, the lowest optical mode at Γ is 26 cm⁻¹, with 40% of its kinetic energy on Rb (31% on Rb2), 34% on S (24% on S3) and 26% on W; and the lowest mode of the waves that double the cell, at q = (0, 0, 1/2), is 16 cm⁻¹, moving the atoms mostly along b, with 40% of its kinetic energy on W, 31% on Rb (17% on Rb1 and 14% on Rb2) and 29% on S (17% on S3). Under 40 cm⁻¹ the fit can be off by tens of cm⁻¹, and can hide a weak instability. A mode can be low because its atoms are heavy, so these shares needn't show which atom is held most loosely.", "At 300 K its phonons are strongly damped. Heat then also shifts their frequencies, which is left out, and can change the value by a third or more.", "A separate calculation of its harmonic spectrum, by frozen waves, found no imaginary mode at its own wavevectors."]}, "run_times": {"this_property": ["Drawing of randomly displaced supercells: 3 s on 4 vCPUs (AMD EPYC).", "r²SCAN+rVV10 single point, 54 runs: from 12 s (112 atoms, 1 k-point) to 76 s (140 atoms, 2×2×2 k-mesh) on 16 vCPUs (AMD EPYC), summing to 24 min.", "r²SCAN DFPT permittivity and Born charges with their ground state (28 atoms, 24 k-points, further k-points of its own for the field's response): 44 s on 16 vCPUs (AMD EPYC).", "phono3py and FourPhonon, phonon Boltzmann transport with three-phonon scattering and randomly sampled four-phonon processes, after a fit of force constants to given forces (28 atoms, 225 three-phonon q-points): 3.8 min on 16 vCPUs (Intel Xeon).", "Together these used 7.7 vCPU-hours."]}}